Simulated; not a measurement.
{"formula": "HfTi2V", "space_group": "P4/mmm", "property": "magnetocrystalline anisotropy and orbital moments", "method": {"name": "r²SCAN with spin–orbit coupling, in the projected form, by second variation, summed by tetrahedra", "program": "dft", "known_error": "On 20 ferromagnetic metals in our tests, given their measured structures and orders, it had the measured easy direction for 16 and the anisotropy constant within a factor of two for 10, but another order can reverse its sign. r²SCAN has no unique form for spins that can tilt. On 60 random magnets with small cells, in the DFT code but with smearing, older PAW data and coarser k-meshes, the spin–orbit part in its multicollinear form, which we trust less, differed from the projected form's by a median of 21%, and had the other sign for 6. In the projected form, second variation came within 10% of self-consistent runs for 56 of the 58 of those that had both."}, "notes": ["These values belong to the calculated collinear order, which may well not be the real one, and another order would have others.", "In the calculated order, spins are opposed in all of the V–V pairs at 3.18 Å and in none at 4.50 Å. The real crystal's pattern can be another.", "With so heavy an element, second variation can be a third off a self-consistent result.", "The anisotropy is for 0 K, and includes the dipolar energy. We haven't tested the orbital moments against measurements.", "The remaining notes are on the crystal's structure and ground state.", "r²SCAN can give a metal moments that are too large, or that the real one lacks, and can choose the wrong order."], "values": {"anisotropy_constant_MJ_per_m3": 0.33, "anisotropy_energy_meV_per_magnetic_atom": 0.15, "easy_axis": "c", "direction_is_clear_of_the_k_point_error": true, "orbital_moments_μB": {"spins along c": {"Hf": -0.003, "V": -0.028}, "spins along a": {"Hf": -0.016, "V": -0.018}}}, "structure": {"cell": {"a": 3.179, "c": 7.13}, "sites": [["Hf", "1a", 0, 0, 0], ["Ti", "2h", 0.5, 0.5, 0.2773], ["V", "1b", 0, 0, 0.5]], "relaxed_in": "r²SCAN", "starting_structure": "a calculated one from the Alexandria database"}, "ground_state": {"method": "r²SCAN", "program": "dft", "energy_above_hull_meV_per_atom": 43, "magnetic_order": "antiferromagnetic"}, "notes_on_the_results": {"notes": ["Spin–orbit coupling is added to the collinear state by second variation. In r²SCAN the spin moments within atomic spheres are Hf ±0.18, V ±2.18 μB.", "The easy axis is c. Spins at right angles to it, along a, cost 0.149 meV per magnetic atom more, so K = 0.331 MJ/m³, to within about 0.034 from the k-points and how they are summed.", "In meV per magnetic atom, the energy along a less that along c is made of +0.124 from spin–orbit coupling in second variation with smearing, +0.004 from removing the smearing and +0.020 from the dipolar fields between the atoms (without a sample's shape). Half the change in each element's spin–orbit energy is Hf +0.106, Ti +0.036, V −0.020. That splits what two elements cause together equally between them, and would add up to the first part if second order were exact.", "Orbital moments are means over a site's atoms, projected on orthogonalised (Löwdin) atomic orbitals, in second variation, and positive where parallel to the atom's spin.", "The dipolar part is summed over the spin density of the run without spin–orbit coupling. It leaves out each atom's field on itself, taking an atom to be all the points that lie nearest to it. With touching spheres as the atoms, it would be +0.021 meV per magnetic atom, in place of +0.020.", "In its projected form, r²SCAN sees the spin density only along the direction that is being tested, so a tilt of the spins away from that direction has no exchange field.", "The finest k-mesh has 3,456 points. The directions' energies are summed on it by tetrahedra, which have no smearing but converge more slowly with the k-mesh. The density, the spin and orbital moments and the elements' shares have a Gaussian smearing of 0.1 eV. The PAW data and the cutoff, of 429 eV, are the defaults of the DFT code."]}, "run_times": {"this_property": ["r²SCAN single point (8 atoms, 432 k-points, spin-polarised): 20 s on 4 vCPUs (Intel Xeon).", "NumPy and SciPy, dipolar sum over the spin density: 3 s on 4 vCPUs (Intel Xeon).", "r²SCAN single point with force-theorem magnetic anisotropy, continued from the converged state (8 atoms, 432 k-points, 3,456-point k-mesh for the non-self-consistent bands, spin-polarised): 2.3 min on 4 vCPUs (Intel Xeon).", "Together these used 11 vCPU-minutes."]}}